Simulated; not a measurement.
{"formula": "NaNO3", "space_group": "R-3c", "property": "surface energy and band edges", "of": {"face": "(0 0 0 1)", "termination": "half a plane of Na, with NO3 at 1.37 Å beneath it as cut"}, "method": {"name": "r²SCAN on a slab, with HSE06 for the band edges that are marked so", "program": "dft", "known_error": "In our tests on ten faces, ionisation energies were on average 0.4 eV off in HSE06 and 0.8 in r²SCAN, and up to 1.1 and 1.7 too low (MgO), and seven faces' affinities 0.3 and 0.4 eV off on average, and up to 0.9 and 1.2; the surface energy is untested."}, "notes": ["The band edges are the crystal's own, and leave out the face's states in the gap.", "The cut leaves half of one plane on each side, and a face that ends in a whole plane can have very different values.", "The cut breaks 13.5 Na–O (2.38 Å) bonds per nm², for the two new faces together.", "The slab is bare and stoichiometric. A learned potential (PET-OMat) chose its cut and starting positions, from which r²SCAN relaxed it, with its middle held. A reconstruction may have been missed.", "The remaining notes are on the crystal's structure and ground state.", "The gap in r²SCAN is typically 20 to 30% too narrow, by our tests."], "caution": "Some of these results are doubtful; see the notes after them.", "values": {"surface_energy_J_per_m2": 0.35, "ionisation_energy_eV": 6.15, "electron_affinity_eV": 2.5, "ionisation_energy_hse06_eV": 7.2, "electron_affinity_hse06_eV": 2.04, "gap_at_face_eV": 3.47, "filled_surface_states_above_valence_top_eV": 0.17, "tensile_surface_stress_averaged_over_directions_N_per_m": 0.2, "outer_atoms_move_out_from_slab_middle_A": {"Na": -0.14}}, "structure": {"cell": {"a": 5.075, "c": 16.39}, "sites": [["Na", "6b", 0, 0, 0], ["N", "6a", 0, 0, 0.25], ["O", "18e", 0.2466, 0, 0.25]], "relaxed_in": "r²SCAN", "starting_structure": "a measured one from the Crystallography Open Database", "slab": {"atoms": 80, "thickness_A": 21.9, "surface_cell": {"a": 5.07, "b": 8.79, "gamma": 90.0}}}, "ground_state": {"method": "r²SCAN", "program": "dft", "energy_above_hull_meV_per_atom": 0, "magnetic_order": "none"}, "notes_on_the_results": {"notes": ["Relaxing moves O atoms by up to 1.6 Å, so the values are of a face that has rearranged, and may no longer end as it was cut."]}, "run_times": {"this_property": ["The learned potential PET-OMat, first guess at the structure, which DFT may not use (10 atoms): 11 s on 4 vCPUs (Intel Xeon).", "The learned potential PET-OMat, screening and relaxations of candidate slabs, 3 runs (at most 128 atoms): from 84 s (1 face) to 6.6 min (13 faces) on 16 vCPUs (Intel Xeon), summing to 9.6 min.", "r²SCAN relaxation in a fixed cell, 6 runs (8 k-points, cell with vacuum): from 15 s (40 atoms, 5 steps) to 54 s (100 atoms, 7 steps) on 16 vCPUs (AMD EPYC), summing to 3.3 min.", "r²SCAN single point, 8 runs (cell with vacuum): from 9 s (60 atoms, 6 k-points) to 34 s (100 atoms, 8 k-points) on 16 vCPUs (AMD EPYC), summing to 2.5 min.", "r²SCAN single point, 4 runs: from 7 s (10 atoms, 108 k-points) to 16 s (40 atoms, 6 k-points, cell with vacuum) on 4 vCPUs, summing to 46 s.", "r²SCAN single point with band energies, 3 runs (cell with vacuum): from 36 s (60 atoms, 12 k-points, bands at 22 k-points) to 67 s (100 atoms, 8 k-points, bands at 22 k-points) on 16 vCPUs (AMD EPYC), summing to 2.8 min.", "r²SCAN single point with band energies, 2 runs (10 atoms, bands at 1 k-point): 5 s (50 k-points) and 7 s (4×4×4 k-mesh) on 4 vCPUs (AMD EPYC).", "HSE06 single point with band energies (10 atoms, 50 k-points, bands at 1 k-point): 9 s on 16 vCPUs (AMD EPYC).", "HSE06 single point, 3 runs (6 k-points, cell with vacuum): from 34 s (40 atoms) to 63 s (60 atoms) on 16 vCPUs (AMD EPYC), summing to 2.5 min.", "Together these used 5.6 vCPU-hours.", "These runs were for 3 cuts of its faces together."]}}